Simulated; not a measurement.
{"material": "Au₂Pb on 4H-SiC(000-1)", "family": "contacts to silicon carbide", "design": {"semiconductor": "4H-SiC", "face": "(000-1)", "contact": "Au2Pb"}, "name": "Au₂Pb on 4H-SiC(000-1)", "semiconductor": "4H-SiC", "semiconductor_face": "(000-1)", "contact": "Au2Pb", "contact_structure": "relaxed from COD 1510457", "contact_space_group": "Fd-3m", "spin": "none, so any magnetic order is left out", "terminating_element": null, "segregated_element": null, "method": "Periodic cells of alternating semiconductor and contact, each with two interfaces and its own orientation of the contact, which takes the strain. The learned potential PET-MAD chose each cell's endings and arrangement. Our DFT code then relaxed all but the semiconductor's middle in r²SCAN (PAW, 480 eV). A barrier joins r²SCAN's Fermi level to the bulk's HSE06 band edges through the electrostatic potential in that middle, with spin–orbit coupling in the valence edge. It is the named face's, and the interface energy is the mean of that face's and the opposite one's. The interface energy is against the bulk semiconductor and the strained contact, whose strain energy is the learned potential's, at the chemical potentials given, which are in the middle of any range that is left free, and against the pure element for any added atoms. That with no reservoir has each cell at the potentials that favour it least, of those that the two crystals allow. A relaxation has settled once its forces are under 0.12 eV/Å and the next step promises under 0.03 eV, or once they are under 0.35 eV/Å and two steps have gained under 0.03 eV.", "check_against_measurements": {"summary": "This method failed its comparison with measurements on such contacts. Against 8 published barriers of cleanly laid or reacted contacts on bare 6H-SiC, it was 0.39 eV off (root mean square), and 0.18 eV too high on average. Seven more, on oxygen-covered 3C-SiC, were 0.71 eV too low. Over all 15, the difference between two contacts was 0.51 eV off, which is worse than the 0.41 eV of predicting none, and had the right sign in only 12 of 23 pairs that differ by 0.2 eV or more. Most compounds, and interface energies, are unchecked. The calculated gaps are 0.11 to 0.14 eV under the measured ones in Hara's thesis (Kyoto University). So these values are this method's, and aren't known to be a real contact's.", "properties": {}}, "notes": ["with one cell, the barrier is that of the arrangement found, and another search could give a different one", "on this polar face the barrier is rough, as the potential's slope in the semiconductor's middle is followed in a straight line to the face", "every interface is clean and at 0 K; the search lets the outer 3 to 4 Å of each crystal mix, which for a reactive metal can take up most or all of the contact, as that may be only 11 Å thick", "the search is short and can miss the lowest arrangement, and the barriers have no image lowering or band bending", "the k-mesh is shifted to leave out the zone's centre, so states at a band's very edge aren't sampled; a negative barrier means that the Fermi level lies in the band, and its size is rough", "VASP supplied the band edges' small steps from the k-mesh to the true extrema, and the spin–orbit shift", "the search could add or remove outer atoms, so the element that meets the contact needn't be the one that usually ends this face"], "electron_barrier_eV": 1.66, "hole_barrier_eV": 1.48, "hse06_band_gap_eV": 3.14, "interface_energy_J_per_m2": 1.17, "interface_energy_with_no_reservoir_J_per_m2": 1.4, "values_are": "means over the cells", "cells_without_a_result": 0, "barrier_standard_error_eV": 0.27, "barrier_standard_error_is": "from the 0.27 eV by which such a contact's cells usually scatter", "chemical_potentials_against_the_elements_eV": {"Si": -0.36, "C": -0.36, "Au": -0.04, "Pb": -0.09}, "cells": [{"contact_face": "(111)", "contact_strains_percent": [-6.3, -6.3], "area_angstrom2": 24.6, "formula": "C24Au12Pb6Si26", "electron_barrier_eV": 1.66, "hole_barrier_eV": 1.48, "interface_energy_J_per_m2": 1.17, "rough_electron_barrier_at_the_opposite_face_eV": 1.49, "k_mesh": [6, 6, 1], "largest_force_eV_per_angstrom": 0.067, "relaxation_settled": true, "thickest_mixed_layer_angstrom": 0.0, "contact_atoms": 18, "contact_atoms_over_3.6_angstrom_from_the_semiconductors": 12, "structure_from_the_learned_potential": {"lattice_angstrom": [[4.614, 2.664, 0.0], [-4.614, 2.664, 0.0], [-2.207, 1.019, 37.663]], "species": ["Pb", "Au", "Au", "Pb", "Au", "Au", "Si", "Si", "Si", "C", "C", "C", "Si", "Si", "Si", "C", "C", "C", "Si", "Si", "Si", "C", "C", "C", "Si", "Si", "Si", "C", "C", "C", "Si", "Si", "Si", "C", "C", "C", "Si", "Si", "Si", "C", "C", "C", "Si", "Si", "Si", "C", "C", "C", "Si", "Si", "Si", "C", "C", "C", "Si", "Si", "Au", "Au", "Au", "Pb", "Au", "Pb", "Au", "Au", "Au", "Pb", "Au", "Pb"], "cartesian_positions_angstrom": [[-3.097, 3.414, -15.835], [-0.137, 3.581, -15.424], [-1.425, 0.932, -15.175], [1.483, 2.598, -13.0], [-0.019, 5.259, -12.862], [-1.525, 2.643, -12.858], [-4.607, 2.663, -10.439], [-1.537, 2.672, -10.438], [1.538, 2.67, -10.313], [-1.528, 0.896, -9.774], [-0.006, 3.559, -9.763], [-3.075, 3.548, -9.768], [-1.532, 0.894, -7.872], [-0.003, 3.558, -7.868], [-3.075, 3.55, -7.87], [-1.54, 4.445, -7.255], [0.003, 1.78, -7.254], [1.54, 4.44, -7.255], [0.001, 1.778, -5.353], [1.539, 4.441, -5.353], [-1.538, 4.442, -5.353], [1.538, 0.889, -4.725], [-1.537, 0.89, -4.724], [-0.0, 3.553, -4.725], [1.538, 0.888, -2.832], [-1.538, 0.888, -2.832], [0.0, 3.552, -2.832], [-1.538, 2.664, -2.209], [0.0, 0.0, -2.209], [1.538, 2.664, -2.209], [-1.538, 2.664, -0.315], [0.0, 0.0, -0.315], [1.538, 2.664, -0.315], [1.538, 0.888, 0.315], [-1.538, 0.888, 0.315], [0.0, 3.552, 0.315], [1.538, 0.888, 2.203], [-1.538, 0.888, 2.203], [0.0, 3.552, 2.203], [0.0, 1.776, 2.826], [1.538, 4.44, 2.826], [-1.538, 4.44, 2.826], [-0.002, 1.773, 4.722], [1.536, 4.436, 4.721], [-1.534, 4.44, 4.725], [1.541, 0.887, 5.346], [-1.543, 0.891, 5.36], [0.002, 3.543, 5.359], [1.521, 0.877, 7.234], [0.007, 3.565, 7.258], [-1.522, 0.882, 7.259], [-0.0, -0.004, 7.802], [-1.536, 2.664, 7.874], [1.54, 2.66, 7.875], [-1.675, 3.013, 9.711], [1.768, 2.366, 9.718], [-0.212, 5.248, 10.018], [-2.455, 1.467, 11.396], [0.022, 2.525, 11.419], [2.418, 1.327, 13.106], [0.966, 4.011, 13.934], [-0.651, 1.318, 14.559], [-3.46, 2.915, 16.824], [-0.98, 3.916, 15.989], [1.574, 2.914, 16.677], [-0.993, 1.791, 18.248], [2.103, 1.818, 19.422], [0.478, 4.414, 19.67]]}, "structure_relaxed_in_r2scan": {"lattice_angstrom": [[4.614, 2.664, 0.0], [-4.614, 2.664, 0.0], [-2.332, 0.9, 37.629]], "species": ["Pb", "Au", "Au", "Pb", "Au", "Au", "Si", "Si", "Si", "C", "C", "C", "Si", "Si", "Si", "C", "C", "C", "Si", "Si", "Si", "C", "C", "C", "Si", "Si", "Si", "C", "C", "C", "Si", "Si", "Si", "C", "C", "C", "Si", "Si", "Si", "C", "C", "C", "Si", "Si", "Si", "C", "C", "C", "Si", "Si", "Si", "C", "C", "C", "Si", "Si", "Au", "Au", "Au", "Pb", "Au", "Pb", "Au", "Au", "Au", "Pb", "Au", "Pb"], "cartesian_positions_angstrom": [[-3.157, 3.372, -15.964], [-0.195, 3.618, -15.349], [-1.415, 0.967, -15.115], [1.479, 2.547, -13.02], [-0.013, 5.234, -12.832], [-1.546, 2.636, -12.828], [-4.604, 2.664, -10.43], [-1.544, 2.671, -10.428], [1.536, 2.665, -10.322], [-1.528, 0.893, -9.778], [-0.007, 3.556, -9.768], [-3.076, 3.544, -9.758], [-1.533, 0.889, -7.879], [-0.003, 3.553, -7.875], [-3.076, 3.547, -7.871], [-1.539, 4.441, -7.25], [0.001, 1.776, -7.249], [1.539, 4.436, -7.25], [-0.0, 1.776, -5.354], [1.538, 4.438, -5.354], [-1.538, 4.44, -5.354], [1.538, 0.888, -4.723], [-1.538, 0.888, -4.721], [-0.0, 3.552, -4.722], [1.538, 0.888, -2.832], [-1.538, 0.888, -2.832], [0.0, 3.552, -2.832], [-1.538, 2.664, -2.209], [0.0, 0.0, -2.209], [1.538, 2.664, -2.209], [-1.538, 2.664, -0.315], [0.0, 0.0, -0.315], [1.538, 2.664, -0.315], [1.538, 0.888, 0.315], [-1.538, 0.888, 0.315], [0.0, 3.552, 0.315], [1.538, 0.888, 2.203], [-1.538, 0.888, 2.203], [0.0, 3.552, 2.203], [0.0, 1.776, 2.826], [1.538, 4.44, 2.826], [-1.538, 4.44, 2.826], [-0.003, 1.775, 4.722], [1.537, 4.438, 4.721], [-1.534, 4.442, 4.725], [1.542, 0.889, 5.341], [-1.544, 0.894, 5.358], [0.002, 3.545, 5.355], [1.527, 0.881, 7.226], [0.009, 3.56, 7.253], [-1.528, 0.889, 7.26], [0.002, 0.0, 7.794], [-1.533, 2.669, 7.875], [1.538, 2.658, 7.872], [-1.647, 3.043, 9.705], [1.752, 2.358, 9.712], [-0.186, 5.289, 9.966], [-2.506, 1.509, 11.356], [0.018, 2.497, 11.443], [2.367, 1.276, 13.166], [0.968, 4.004, 13.9], [-0.661, 1.303, 14.628], [-3.452, 2.915, 16.837], [-0.976, 3.915, 15.985], [1.577, 2.921, 16.682], [-0.978, 1.79, 18.211], [2.161, 1.859, 19.459], [0.508, 4.409, 19.643]]}}], "notes_on_the_results": {"notes": ["the search could add or remove atoms at the chemical potentials given, as if from a reservoir, and the interface energy includes what that gained; had the two crystals been their only source, with pure elements left over, the same cells would give 1.40 J/m², or less if those elements reacted in turn"]}, "run_times": ["structure search with the learned potential PET-MAD (68 atoms): 361 s on 16 vCPUs (AMD EPYC).", "r²SCAN relaxation in our DFT code (68 atoms): 63 s on 16 vCPUs (AMD EPYC).", "r²SCAN single point in our DFT code (68 atoms): 80 s on 16 vCPUs (AMD EPYC)."]}